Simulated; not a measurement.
{"formula": "K3Ce3MgS8", "space_group": "R-3m", "property": "band gap", "method": {"name": "HSE06, without phonons or spin–orbit coupling", "program": "The DFT code, with its own PAW data", "known_error": "We have no test on such magnets, and in our tests on 44 magnetic insulators of 3d metals HSE06 missed the measured gap by 0.7 eV on average."}, "notes": ["The remaining notes are on the crystal's structure and ground state.", "r²SCAN leaves the 4f electron of trivalent Ce at the Fermi level, which can make an insulator a metal. A partly filled 4f shell has several states in r²SCAN, and a calculation can end in one that is up to 0.1 eV per atom above the lowest.", "r²SCAN+rVV10 can give a metal moments that are too large, or that the real one lacks, and can choose the wrong order."], "caution": "The crystal's structure or ground state is in some doubt; see the notes after the results.", "structure": {"cell": {"a": 8.079, "c": 21.961}, "sites": [["K", "9d", 0.5, 0, 0.5], ["Ce", "9e", 0.5, 0, 0], ["Mg", "3a", 0, 0, 0], ["S", "6c", 0, 0, 0.2636], ["S", "18h", 0.1635, 0.8365, 0.0648]], "relaxed_in": "r²SCAN+rVV10", "starting_structure": "a calculated one from the Alexandria database"}, "values": {"band_gap_eV": 1.13, "gap_type": null, "least_direct_gap_eV": null, "sizes_of_the_largest_moments_within_atomic_spheres_μB": {"Ce": 0.98}}, "ground_state": {"method": "r²SCAN+rVV10", "program": "dft", "energy_above_hull_meV_per_atom": 61, "band_gap_eV": 0.0, "magnetic_order": "ferromagnetic", "kind_of_order_is_decided_in_this_method": false}, "notes_on_the_results": {"notes": ["By itself the majority spin has a gap of 1.13 eV, and the minority spin one of 2.04.", "The band edges were sought over the whole zone, but the least direct gap wasn't.", "HSE06's state is the lowest that the DFT code found in a search among other orbitals, spin states and valences, in the ground state's cell and magnetic order.", "It lies 18 meV per atom below the state that HSE06 reaches without a search, which over the whole zone has no gap, or one under 0.05 eV.", "Atoms of Ce whose moments are alike in size in r²SCAN+rVV10, at about 0.39 μB, have from 0.00 to 0.98 μB in it.", "Its electrons have less symmetry than the structure, which wasn't relaxed in that state.", "A distortion would probably widen the gap.", "The search can miss a lower state, and doesn't try orders of the charges or orbitals that need a larger cell.", "The gap is from a k-mesh of 50 points, and changes by under 1% on one of 147.", "The structure was relaxed as a metal's, since r²SCAN+rVV10 leaves it no gap.", "The remaining notes are on the crystal's structure and ground state.", "The magnetic order is undecided, since the lowest states are too close to rank with confidence.", "The ground state's Fermi level lies less than 0.1 eV above a gap of about 1.1 eV, with 1 electron between them for every 15 atoms, and less than 0.1 eV below a gap of about 0.4 eV, with 2 holes between them for every 15 atoms."]}, "run_times": {"this_property": ["HSE06 single point (15 atoms, 50 k-points, spin-polarised): 1.7 min on 16 vCPUs (Intel Xeon).", "HSE06 search for a lower state of the electrons (15 atoms, 50 k-points, spin-polarised): 26 min on 16 vCPUs (Intel Xeon).", "HSE06 single point with a search for the band edges (15 atoms, 50 k-points, spin-polarised): 62 s on 16 vCPUs (Intel Xeon).", "HSE06 single point with a search for the band edges, on a denser k-mesh (15 atoms, 147 k-points, spin-polarised): 3.4 min on 16 vCPUs (Intel Xeon).", "HSE06 single point, repeated for the band edges of the state without a search (15 atoms, 50 k-points, spin-polarised): 96 s on 16 vCPUs (Intel Xeon).", "HSE06 single point for the band edges of the state without a search (15 atoms, 50 k-points, spin-polarised): 1.7 min on 16 vCPUs (Intel Xeon).", "Together these used 9.4 vCPU-hours."]}}